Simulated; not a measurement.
{"formula": "AgMg2GaSe4", "space_group": "I-42m", "property": "band gap under pressure", "method": {"name": "r²SCAN+rVV10, from cells of slightly less and more volume with the shape and atoms relaxed, at 0 K", "program": "dft", "known_error": "In our tests of r²SCAN on nine mostly stiff crystals without moments, the gap's dE/d ln V was on average 1.0 eV from the measured one and its dE/dP 7 meV per GPa, though a soft crystal's error per GPa can be many times that."}, "notes": ["The remaining notes are on the crystal's structure and ground state.", "r²SCAN+rVV10 puts Cu's and Ag's filled d levels too high, so such a compound's gap is typically 0.6 to 1.1 eV too narrow, and can close."], "structure": {"cell": {"a": 5.985, "c": 11.283}, "sites": [["Ag", "2a", 0, 0, 0], ["Mg", "4d", 0, 0.5, 0.25], ["Ga", "2b", 0, 0, 0.5], ["Se", "8i", 0.2322, 0.2322, 0.3769]], "relaxed_in": "r²SCAN+rVV10", "starting_structure": "a calculated one, made by putting other elements into a structure from the Materials Project or the Crystallography Open Database and relaxing it with the learned potential PET-OMat"}, "values": {"gap_slope_with_pressure_meV_per_GPa": 64.5, "gap_slope_with_log_volume_eV": -3.54, "least_direct_gap_slope_with_log_volume_eV": -3.54, "hydrostatic_bulk_modulus_GPa": 54.9}, "ground_state": {"method": "r²SCAN+rVV10", "program": "dft", "energy_above_hull_meV_per_atom": 17, "band_gap_eV": 2.0, "magnetic_order": "none"}, "notes_on_the_results": {"notes": ["With 2% less and more volume (steps of 0.02 in ln V), and the shape and atoms relaxed, the pressure changes by +1.15 and −1.05 GPa, which is a bulk modulus of 54.9 GPa. Each 1% of volume changes a by 0.28% and c by 0.43%.", "The r²SCAN+rVV10 gap changes by +72 meV when squeezed and by −70 meV when stretched, so dE/d ln V is −3.54 eV and dE/dP is 64.5 meV per GPa.", "The gap stays direct, so the least direct gap has nearly the same slope."]}, "run_times": {"this_property": ["r²SCAN+rVV10 relaxation in a fixed cell, 7 runs (8 atoms, 200 k-points): from 8 s (1 step) to 24 s (3 steps) on 16 vCPUs, summing to 1.7 min.", "r²SCAN+rVV10 single point with band energies, 3 runs (8 atoms, 75 k-points, bands at 37 k-points): 14 to 38 s each on 4 vCPUs (AMD EPYC), summing to 66 s.", "Together these used 31 vCPU-minutes."]}}